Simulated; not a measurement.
{"formula": "VNi5Rh2", "space_group": "Pbam", "property": "relaxed structure and formation energy", "method": {"name": "r²SCAN", "program": "dft", "known_error": "On magnetic metals in our tests, it missed measured formation enthalpies by 0.08 eV per atom and volumes by 2% on average. Its competing phases and elements may have used any of our builds. Put on one zero, their energies agreed within 0.13 meV per atom in nine of ten, but about one magnetic run in fifty ended in another state."}, "notes": ["A learned potential took the relaxation's first steps, and DFT finished it. No distortion of lower symmetry was looked for, except any that an order of spins or orbitals brings, so the crystal may be unstable against one.", "The hull is built from a list of measured and predicted phases of these elements, in the same method. Most of those were relaxed by a learned potential and then loosely by DFT, which in a few left the potential's cell as it was.", "In our tests the cohesive energies of 22 transition metals missed by 0.4 eV per atom on average, and a compound carries its elements' errors in proportion.", "The states at the Fermi level are averaged over about 0.1 eV.", "A label such as Ni1 counts that element's sites, in the structure's order.", "The formation energy is relative to bcc V, ferromagnetic fcc Ni and fcc Rh.", "Our list of phases has no other structure of this formula, so none was compared.", "r²SCAN can give a metal moments that are too large, or that the real one lacks, and can choose the wrong order."], "structure": {"cell": {"a": 5.13, "b": 10.282, "c": 3.542}, "sites": [["V", "2a", 0, 0, 0], ["Ni", "2c", 0, 0.5, 0], ["Ni", "4g", 0.0161, 0.247, 0], ["Ni", "4h", 0.2355, 0.6282, 0.5], ["Rh", "4h", 0.2372, 0.878, 0.5]], "relaxed_in": "r²SCAN", "before_relaxation": {"source": "a calculated one from the Alexandria database", "space_group": "Pbam", "cell": {"a": 5.165, "b": 10.344, "c": 3.599}, "sites": [["V", "2a", 0, 0, 0], ["Ni", "2c", 0, 0.5, 0], ["Ni", "4g", 0.0106, 0.2467, 0], ["Ni", "4h", 0.2408, 0.6272, 0.5], ["Rh", "4h", 0.2409, 0.8779, 0.5]]}}, "values": {"formation_energy_eV_per_atom": -0.137, "energy_above_hull_meV_per_atom": 42, "cohesive_energy_eV_per_atom": 4.99, "band_gap_eV": 0.0, "states_at_fermi_level_per_eV_per_atom": 0.75, "unenhanced_sommerfeld_coefficient_mJ_per_K2_per_mol_of_atoms": 1.77, "density_g_per_cm3": 9.78, "volume_Å3_per_atom": 11.68, "magnetic_order": "ferrimagnetic", "kind_of_order_is_decided_in_this_method": true, "net_moment_μB_per_formula_unit": 3.19, "dimensions_of_bonding": 3, "is_polar": false, "nearest_neighbours_Å": {"V–Rh": 2.49, "Ni–Ni": 2.5}, "neighbours": {"V": "4 Rh at 2.49 Å and 8 Ni (2 at 2.54, 2 at 2.57 and 4 at 2.59 Å) [cuboctahedron]", "Ni1": "6 Ni (4 at 2.52 and 2 at 2.60 Å), 4 Rh at 2.55 Å and 2 V at 2.57 Å [cuboctahedron]", "Ni2": "7 Ni at 2.50 to 2.60 Å, 1 V at 2.54 Å and 4 Rh (2 at 2.55 and 2 at 2.56 Å) [cuboctahedron]", "Ni3": "6 Ni (2 at 2.50, 2 at 2.52 and 2 at 2.54 Å), 4 Rh (1 at 2.56, 2 at 2.57 and 1 at 2.58 Å) and 2 V at 2.59 Å [cuboctahedron]", "Rh": "2 V at 2.49 Å and 10 Ni at 2.55 to 2.58 Å [cuboctahedron]"}, "shortest_distances_of_other_pairs_Å": {"Rh–Rh": 3.49, "V–V": 3.54}, "lowest_mixture_of_other_formulas": [{"formula": "Ni", "share_of_atoms": 0.5}, {"formula": "VRh3", "space_group": "P6_3/mmc", "share_of_atoms": 0.333, "formation_energy_eV_per_atom": -0.424, "structure_is_from": "the Materials Project"}, {"formula": "VNi3", "space_group": "I4/mmm", "share_of_atoms": 0.167, "formation_energy_eV_per_atom": -0.223, "structure_is_from": "the Materials Project"}], "energy_above_that_mixture_meV_per_atom": 42}, "notes_on_the_results": {"notes": ["The VRh₃ in the mixture lies 9 meV per atom below a measured form, which is in space group Pm-3m (COD 1523066)."]}, "run_times": {"relaxation_and_ground_state": ["The learned potential PET-OMat, first guess at the structure, which DFT may not use (16 atoms): 7 s on 4 vCPUs (Intel Xeon).", "r²SCAN single point (16 atoms, 60 k-points, spin-polarised): 1.7 min on 4 vCPUs (Intel Xeon).", "r²SCAN single point, 3 runs (16 atoms, 240 k-points, spin-polarised, light settings): 2.2 to 5.4 min each on 16 vCPUs (Intel Xeon), summing to 9.9 min.", "r²SCAN single point, 2 runs (16 atoms, 240 k-points, spin-polarised, light settings): 4.3 to 5.8 min each on 32 vCPUs.", "r²SCAN relaxation (16 atoms, 216 k-points, spin-polarised, 6 steps): 52 s on 16 vCPUs (Intel Xeon).", "r²SCAN single point (16 atoms, 240 k-points, light settings): 26 s on 4 vCPUs (Intel Xeon).", "r²SCAN single point, 53 runs (spin-polarised): from 18 s (16 atoms, 240 k-points, light settings) to 86 s (32 atoms, 120 k-points, light settings) on 16 vCPUs (Intel Xeon), summing to 42 min.", "r²SCAN single point with band energies (16 atoms, 480 k-points, bands at 228 k-points, spin-polarised): 75 s on 16 vCPUs (Intel Xeon).", "Together these used 20 vCPU-hours."]}}